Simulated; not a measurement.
{"formula": "Nb0.5Ta0.5S3", "space_group": "P2_1/m", "property": "random alloy", "of": {"alloy": "Nb1-xTaxS3", "x": 0.5}, "method": {"name": "r²SCAN+rVV10 on a special quasirandom cell of 72 atoms, at 0 K and without the entropy of mixing", "program": "The DFT code, and icet 4.0 for the arrangement", "known_error": "We have no test on such alloys, and in our tests on eight alloys of two metals, the mixing energy missed the measured or fitted one by 17 meV per atom on average, and by 48 in Cu–Au."}, "notes": ["Neither end member was found to have moments, and the cell was calculated without spin.", "The distances are means over each shared site's 8 nearest atoms.", "Nb is spread evenly over 3 kinds of site, though real atoms may prefer one.", "The formation energy is relative to bcc Ta, bcc Nb and orthorhombic S₈."], "structure": {"cell": {"a": 9.573, "b": 3.355, "c": 14.745, "beta": 107.66}, "sites": [[{"Nb": 0.5, "Ta": 0.5}, "2e", 0.0242, 0.25, 0.3814], [{"Nb": 0.5, "Ta": 0.5}, "2e", 0.3386, 0.25, 0.0407], [{"Nb": 0.5, "Ta": 0.5}, "2e", 0.3948, 0.25, 0.7029], ["S", "2e", 0.1268, 0.25, 0.5644], ["S", "2e", 0.4045, 0.25, 0.2239], ["S", "2e", 0.4612, 0.25, 0.9058], ["S", "2e", 0.5844, 0.25, 0.4153], ["S", "2e", 0.7708, 0.25, 0.2532], ["S", "2e", 0.7719, 0.25, 0.6003], ["S", "2e", 0.8261, 0.25, 0.0692], ["S", "2e", 0.8403, 0.25, 0.9318], ["S", "2e", 0.9336, 0.25, 0.7343]], "relaxed_in": "r²SCAN+rVV10", "starting_structure": "one between the relaxed NbS3 and TaS3, both begun in the structure of NbS3, which is a calculated one from the Materials Project"}, "values": {"mixing_energy_meV_per_atom": -2.6, "interaction_parameter_eV_per_shared_site": -0.041, "formation_energy_eV_per_atom": -0.972, "density_g_per_cm3": 5.15, "volume_Å3_per_atom": 18.8, "volume_above_vegards_law_percent": 0.0, "mean_nearest_neighbour_distances_Å": {"Nb–S": 2.55, "Ta–S": 2.54}}, "ground_state": {"method": "r²SCAN+rVV10", "program": "dft", "energy_above_hull_meV_per_atom": 0}, "notes_on_the_results": {"notes": ["The mixing energy takes the end members on the cell's own k-points, and would be −2.3 meV per atom with them on their usual meshes. In our tests on small cells of metals, the k-points left errors of up to 4 meV per atom in the mixing energy.", "The structure is the supercell's average, in NbS3's symmetry, and the atoms lie up to 0.08 Å from its sites. A learned potential took the relaxation's first steps, and DFT finished it."]}, "run_times": {"this_property": ["r²SCAN+rVV10 single point, 4 runs (24 atoms): from 7 s (72 k-points, light settings) to 13 s (72 k-points, spin-polarised, light settings) on 16 vCPUs (AMD EPYC), summing to 43 s.", "r²SCAN+rVV10 relaxation, 2 runs (24 atoms): 26 s (84 k-points, 9 steps) and 28 s (192 k-points, 6 steps) on 16 vCPUs (AMD EPYC).", "r²SCAN+rVV10 single point with band energies (24 atoms, 96 k-points, bands at 162 k-points): 18 s on 16 vCPUs (AMD EPYC).", "The learned potential PET-MAD, first guess at the structure, which DFT may not use (24 atoms): 18 s on 4 vCPUs (AMD EPYC).", "r²SCAN+rVV10 single point, 8 runs: from 7 s (24 atoms, 72 k-points, light settings) to 2.5 min (72 atoms, 72 k-points) on 16 vCPUs (AMD EPYC), summing to 4.2 min.", "r²SCAN+rVV10 relaxation, 5 runs: from 14 s (24 atoms, 30 k-points, 7 steps) to 3.4 min (72 atoms, 36 k-points, 6 steps) on 16 vCPUs (AMD EPYC), summing to 5.1 min.", "r²SCAN+rVV10 single point with band energies (24 atoms, 96 k-points, bands at 162 k-points): 22 s on 16 vCPUs (AMD EPYC).", "The learned potential PET-MAD, relaxations of the shaken end members, with the choice of their supercell (72 atoms): 75 s on 4 vCPUs (AMD EPYC).", "icet and the learned potential PET-MAD, search for a special quasirandom structure, and its relaxation to start DFT from (72 atoms): 2.4 min on 4 vCPUs (AMD EPYC).", "r²SCAN+rVV10 relaxation, unconverged (72 atoms, 36 k-points, 7 steps): 4.8 min on 16 vCPUs (AMD EPYC).", "Together these used 4.6 vCPU-hours.", "Its runs, timed or not, include those on its pure end members."]}}